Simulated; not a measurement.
{"formula": "Ca3CoIrO6", "space_group": "C2/c", "property": "refractive index and optical absorption", "method": {"name": "r²SCAN+U by independent particles, moved to HSE06's gap, without excitons, local fields, phonons or spin–orbit coupling", "program": "dft", "known_error": "We have no test on magnets, and in our tests on 54 other crystals with direct gaps over 1.2 eV, it missed the refractive index measured below the gap by 3% on average."}, "notes": ["Spin–orbit coupling, which is left out, may change the gap and this spectrum.", "The onsets share the error of HSE06's gap. In our tests on 44 magnetic insulators of 3d metals, HSE06 missed the measured gap, mostly an edge of absorption, by 0.7 eV on average, and was usually too wide.", "The remaining notes are on the crystal's structure and ground state.", "With spin–orbit coupling a gap in r²SCAN+U is usually too narrow, so it needn't be nearer the real one than the gap without.", "The magnetic orders were compared without spin–orbit coupling, which is strong on Ir, and can change which is lowest.", "r²SCAN+U can choose the wrong magnetic order, or give one to a crystal that really has none.", "With a U, an order of the d orbitals can distort a crystal far more than it really does."], "caution": "Some of these results are doubtful; see the notes after them.", "structure": {"cell": {"a": 9.066, "b": 9.193, "c": 6.356, "beta": 91.8}, "sites": [["Ca", "4e", 0, 0.1115, 0.25], ["Ca", "8f", 0.1822, 0.4302, 0.3834], ["Co", "4e", 0, 0.7429, 0.25], ["Ir", "4c", 0.25, 0.25, 0], ["O", "8f", 0.0539, 0.3524, 0.0366], ["O", "8f", 0.1231, 0.0822, 0.91], ["O", "8f", 0.2331, 0.3208, 0.7044]], "relaxed_in": "r²SCAN+U (U = 2.3 eV on Co)", "starting_structure": "a calculated one from the Materials Cloud three-dimensional crystals database, as copied in the data set Massive Atomic Diversity"}, "values": {"refractive_index_at_long_wavelengths": 2.23, "electronic_permittivity": 4.98, "refractive_index_at_589_nm": 1.93, "refractive_index_at_589_nm_by_polarisation": {"at 33° from b": 1.59, "at 48° from c": 1.95, "at 36° from a": 2.21}, "birefringence_at_long_wavelengths": 0.208, "birefringence_at_589_nm": 0.629, "abbe_number": null, "onset_of_direct_absorption_at_1_per_μm_eV": 1.74, "onset_above_band_gap_eV": 0.03, "onset_of_direct_absorption_at_10_per_μm_eV": 1.82, "direct_absorption_at_589_nm_per_μm": 7.3, "efficiency_of_an_ideal_solar_cell_0.5_μm_thick_by_direct_absorption_percent": 23.8}, "ground_state": {"method": "r²SCAN+U", "program": "dft", "energy_above_hull_meV_per_atom": 28, "magnetic_order": "antiferromagnetic", "kind_of_order_is_decided_in_this_method": false}, "notes_on_the_results": {"notes": ["Every transition is moved up by 1.22 eV, which makes the least direct gap 1.72 eV, as in HSE06. That is also its band gap, to within 0.02 eV.", "The transition across r²SCAN+U's least direct gap is forbidden or nearly so: its Kane energy 2|p|²/m is under 0.01 eV. No transition at that point up to 3.0 eV higher has a mean Kane energy of 1 eV.", "The polarisations' onsets lie close together: their spread, from where one reaches 1 per μm to where all do, is 0.03 eV.", "Up to 9 eV, the mean ε₂, smoothed, has 5 peaks, of which the lowest in energy and the most prominent are 3.1 at 1.9 eV, 2.4 at 3.1 eV, 1.4 at 4.3 eV and 6.1 at 7.6 eV.", "Light of 589 nm lies above the direct gap, so the index there is the real part of a complex one, which we haven't tested and which can change fast with the wavelength. The mean index doesn't rise from 656 nm to 486, where it is 2.41 and 2.13, so it has no Abbe number.", "Sunlight (AM1.5G) offers 22.1 mA/cm² above the band gap of 1.71 eV, of which a film 500 nm thick on a mirror, with no reflection at its front, absorbs 18.3. With only the radiative loss of a perfect absorber with that gap, a film's efficiency would be 23.8%. That is as uncertain as the absorption near the edge.", "The shift exceeds the gap that it corrects, so the strength of the absorption near the edge is uncertain. Where that absorption is strong, the index is uncertain too, even at long wavelengths. In a magnet one shift for all transitions is crude, and those within an ion's own shell, which colour many such crystals, are missing. If p, d or f levels of Ir form a band edge, spin–orbit coupling mixes them, which can brighten a weak or forbidden transition, though not one that parity forbids.", "HSE06 can hold up moments and open a false gap in a compound of a 4d or 5d metal that is really a metal, as many ruthenates and molybdates are.", "The remaining notes are on the crystal's structure and ground state.", "The crystal's relaxation began in space group R-3c with 22 atoms in the primitive cell, and didn't keep that symmetry.", "The magnetic order is undecided, since the lowest states are too close to rank with confidence.", "The gap depends on the order: in r²SCAN+U and on the same k-points, another state, with a net moment of 4.0 μB per formula unit, has a gap that is 0.07 eV narrower.", "The ground state's band edges weren't searched for again with spin–orbit coupling, so its gap with that may be too wide.", "The crystal has moments on Ir, which has no U, and in our tests on such compounds the gap in r²SCAN+U was typically a third of HSE06's."]}, "run_times": {"this_property": ["HSE06 single point with band energies (44 atoms, 18 k-points, bands at 5 k-points, spin-polarised): 2.3 min on 32 vCPUs (AMD EPYC).", "r²SCAN+U single point with independent-particle optics, 2 runs (44 atoms, 72 k-points, spin-polarised): 2.8 min (1 k-point for the optics, 150 empty bands) and 1.8 h (219 empty bands) on 16 vCPUs (AMD EPYC).", "Together these used 31 vCPU-hours."]}}